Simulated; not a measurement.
{"formula": "SrMg2ZnSn", "space_group": "I4mm", "property": "relaxed structure and formation energy", "method": {"name": "r²SCAN", "program": "dft", "known_error": "On alloys and other crystals with few anions or none in our tests, it missed measured formation enthalpies by 0.05 eV per atom and volumes by 1.5% on average. Its competing phases and elements may have used any of our builds. Put on one zero, their energies agreed within 0.13 meV per atom in nine of ten, but about one magnetic run in fifty ended in another state."}, "notes": ["A learned potential took the relaxation's first steps, and DFT finished it. No distortion of lower symmetry was looked for, except any that an order of spins or orbitals brings, so the crystal may be unstable against one.", "The values with spin–orbit coupling rest on a further run, with no atom moved. All the others leave it out.", "The hull is built from a list of measured and predicted phases of these elements, in the same method. Most of those were relaxed by a learned potential and then loosely by DFT, which in a few left the potential's cell as it was.", "The states at the Fermi level are averaged over about 0.1 eV.", "Our list of phases has no other structure of this formula, so none was compared.", "r²SCAN puts grey tin, the reference for Sn, about 0.1 eV per atom too far below white tin, the metal (against the real difference in Mehl et al., arXiv:2010.07168). So a metal's formation energy can be about 0.1 eV too high for each Sn atom, as our fit to measured intermetallics also finds, with a wide scatter. That changes its energy above the hull only where elemental Sn is a competing phase."], "values": {"formation_energy_eV_per_atom": -0.387, "energy_above_hull_meV_per_atom": 63, "cohesive_energy_eV_per_atom": 2.38, "band_gap_eV": 0.0, "states_at_fermi_level_per_eV_per_atom": 0.34, "unenhanced_sommerfeld_coefficient_mJ_per_K2_per_mol_of_atoms": 0.79, "density_g_per_cm3": 4.12, "volume_Å3_per_atom": 25.84, "magnetic_order": "none", "formation_energy_with_spin_orbit_eV_per_atom": -0.388, "band_gap_with_spin_orbit_eV": 0.0, "states_at_fermi_level_with_spin_orbit_per_eV_per_atom": 0.34, "dimensions_of_bonding": 3, "is_polar": true, "nearest_neighbours_Å": {"Zn–Sn": 2.66, "Mg–Zn": 2.83, "Sr–Sn": 3.49}, "neighbours": {"Sr": "4 Sn at 3.49 Å, 4 Zn at 3.53 Å and 8 Mg (4 at 3.81 and 4 at 3.84 Å)", "Mg": "2 Zn at 2.83 Å, 2 Sn at 2.93 Å, 4 Mg at 3.25 Å and 4 Sr (2 at 3.81 and 2 at 3.84 Å) [distorted cuboctahedron]", "Zn": "1 Sn at 2.66 Å, 4 Mg at 2.83 Å and 4 Sr at 3.53 Å", "Sn": "1 Zn at 2.66 Å, 4 Mg at 2.93 Å and 4 Sr at 3.49 Å"}, "lowest_mixture_of_other_formulas": [{"formula": "SrMgSn", "space_group": "Pnma", "share_of_atoms": 0.6, "formation_energy_eV_per_atom": -0.667, "structure_is_from": "the Materials Project"}, {"formula": "MgZn2", "space_group": "P6_3/mmc", "share_of_atoms": 0.3, "formation_energy_eV_per_atom": -0.165, "structure_is_from": "the Materials Project"}, {"formula": "Mg", "share_of_atoms": 0.1}], "energy_above_that_mixture_meV_per_atom": 63}, "structure": {"cell": {"a": 4.591, "c": 12.258}, "sites": [["Sr", "2a", 0, 0, 0], ["Mg", "4b", 0, 0.5, 0.2484], ["Zn", "2a", 0, 0, 0.6136], ["Sn", "2a", 0, 0, 0.3965]], "relaxed_in": "r²SCAN", "before_relaxation": {"source": "a calculated one from the Open Quantum Materials Database", "space_group": "I4mm", "cell": {"a": 4.596, "c": 12.342}, "sites": [["Sr", "2a", 0, 0, 0], ["Mg", "4b", 0, 0.5, 0.247], ["Zn", "2a", 0, 0, 0.6126], ["Sn", "2a", 0, 0, 0.395]]}}, "notes_on_the_results": {"notes": ["The formation energy is relative to fcc Sr (ferromagnetic in r²SCAN, unlike the real metal; the moments lower that metal by about 8 meV per Sr atom), hcp Mg, hcp Zn and grey Sn.", "No moments survive from a start with parallel spins."]}, "run_times": {"relaxation_and_ground_state": ["The learned potential PET-MAD, first guess at the structure, which DFT may not use (5 atoms): 12 s on 4 vCPUs (AMD EPYC).", "r²SCAN single point, 4 runs (5 atoms): from 8 s (243 k-points, light settings) to 14 s (800 k-points) on 4 vCPUs (AMD EPYC), summing to 46 s.", "r²SCAN relaxation (5 atoms, 288 k-points, 4 steps): 13 s on 4 vCPUs (AMD EPYC).", "r²SCAN single point with band energies (5 atoms, 400 k-points, bands at 153 k-points): 22 s on 4 vCPUs (AMD EPYC).", "r²SCAN single point with density of states (5 atoms, 147 k-points, 1,176-point k-mesh for the density of states): 16 s on 4 vCPUs (AMD EPYC).", "r²SCAN+SOC single point with density of states (5 atoms, 147 k-points, 1,176-point k-mesh for the density of states): 13 s on 16 vCPUs (AMD EPYC).", "Together these used 11 vCPU-minutes."]}}